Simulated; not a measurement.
{"formula": "C4H10Cl2N10Zn", "space_group": "C2/c", "property": "relaxed structure and formation energy", "method": {"name": "r²SCAN+rVV10", "program": "dft", "known_error": "On molecular and organic crystals with hydrogen in our tests, none with a Hubbard U, it put 14 formation energies 0.1 eV per atom below their measured enthalpies, and made volumes 5% too small, on average. Its competing phases and elements may have used any of our builds. Put on one zero, their energies agreed within 0.13 meV per atom in nine of ten, but about one magnetic run in fifty ended in another state."}, "notes": ["The hull is built from a list of measured and predicted phases of these elements, in the same method. Most of those were relaxed by a learned potential and then loosely by DFT, which in a few left the potential's cell as it was.", "The formation energy leaves out zero-point energy, which matters with so much hydrogen, and in our tests those of compounds rich in N–H bonds lay 0.06 to 0.19 eV per atom below their measured enthalpies.", "The cohesive energy is relative to free atoms, and not to free molecules.", "An organic compound can lie far above the hull and still keep, since its bonds change only over high barriers.", "The groups are judged by their atoms' distances, and leave out bonds to metals.", "A label such as C1 counts that element's sites, in the structure's order.", "The formation energy is relative to hcp Zn, graphite, N₂ molecules, H₂ molecules and Cl₂ molecules.", "Our list of phases has no other structure of this formula, so none was compared.", "In a crystal of molecules, the gap in r²SCAN+rVV10 was typically 35 to 45% narrower than by G₀W₀ in our tests."], "structure": {"cell": {"a": 13.178, "b": 9.514, "c": 10.856, "beta": 122.89}, "sites": [["Zn", "4e", 0, 0.1032, 0.25], ["C", "8f", 0.0289, 0.3517, 0.965], ["C", "8f", 0.1211, 0.2328, 0.5538], ["N", "8f", 0.0237, 0.2163, 0.4186], ["N", "8f", 0.071, 0.2918, 0.0912], ["N", "8f", 0.0901, 0.3196, 0.6287], ["N", "8f", 0.1644, 0.3703, 0.7713], ["N", "8f", 0.2308, 0.1798, 0.611], ["H", "8f", 0.0785, 0.4164, 0.9337], ["H", "8f", 0.1974, 0.2854, 0.8396], ["H", "8f", 0.2055, 0.313, 0.2783], ["H", "8f", 0.2348, 0.4217, 0.777], ["H", "8f", 0.2415, 0.108, 0.5501], ["Cl", "8f", 0.1683, 0.0328, 0.8475]], "relaxed_in": "r²SCAN+rVV10", "before_relaxation": {"source": "a measured one from the Crystallography Open Database", "space_group": "C2/c", "cell": {"a": 13.358, "b": 9.694, "c": 10.999, "beta": 123.03}, "sites": [["Zn", "4e", 0, 0.0994, 0.25], ["C", "8f", 0.029, 0.3462, 0.9692], ["C", "8f", 0.1194, 0.2288, 0.5515], ["N", "8f", 0.024, 0.2133, 0.4173], ["N", "8f", 0.0707, 0.2882, 0.0943], ["N", "8f", 0.0884, 0.3147, 0.6241], ["N", "8f", 0.161, 0.3633, 0.7674], ["N", "8f", 0.2283, 0.1759, 0.6094], ["H", "8f", 0.078, 0.399, 0.945], ["H", "8f", 0.187, 0.283, 0.822], ["H", "8f", 0.216, 0.308, 0.293], ["H", "8f", 0.227, 0.408, 0.781], ["H", "8f", 0.23, 0.112, 0.555], ["Cl", "8f", 0.1686, 0.0298, 0.8459]]}}, "values": {"formation_energy_eV_per_atom": -0.203, "energy_above_hull_meV_per_atom": 203, "cohesive_energy_eV_per_atom": 4.15, "band_gap_eV": 4.68, "gap_is_direct": false, "least_direct_gap_eV": 4.71, "density_g_per_cm3": 1.94, "volume_Å3_per_atom": 10.58, "magnetic_order": "none", "covalent_groups_of_non_metals_per_formula_unit": {"C2H5N5": 2}, "dimensions_of_bonding": 0, "is_polar": false, "nearest_neighbours_Å": {"N–H": 1.01, "C–H": 1.08, "C–N": 1.3, "Zn–N": 2.0, "Zn–Cl": 2.27}, "neighbours": {"Zn": "2 N at 2.00 Å (115° apart) and 2 Cl at 2.27 Å [ZnN₂Cl₂ tetrahedron, angles 105 to 115°]", "C1": "1 H at 1.08 Å and 2 N at 1.30 and 1.36 Å (N–C–N 110°)", "C2": "3 N (2 at 1.33 and 1 at 1.37 Å)", "N1": "1 C at 1.33 Å, 1 N at 1.39 Å (C–N–N 108°) and 1 Zn at 2.00 Å", "N2": "1 C at 1.30 Å and 1 N at 1.39 Å (C–N–N 107°)", "N3": "2 C at 1.36 and 1.37 Å and 1 N at 1.39 Å", "N4": "2 H at 1.02 Å (109° apart) and 1 N at 1.39 Å", "N5": "2 H at 1.01 and 1.03 Å (120° apart) and 1 C at 1.33 Å", "H1": "1 C at 1.08 Å", "H2 and H5": "1 N at 1.01 to 1.02 Å, facing 1 Cl at 2.29 to 2.44 Å (N–H···Cl 142 to 152°)", "H3": "1 N at 1.03 Å, facing 1 N at 1.84 Å (N–H···N 169°)", "H4": "1 N at 1.02 Å, facing 1 Cl at 2.54 Å (N–H···Cl 151°)", "Cl": "1 Zn at 2.27 Å"}, "lowest_mixture_of_other_formulas": [{"formula": "Zn(NH3)2Cl2", "space_group": "Ima2", "share_of_atoms": 0.407, "formation_energy_eV_per_atom": -0.771, "structure_is_by_analogy": true}, {"formula": "C3H6N6", "space_group": "P2_1/c", "share_of_atoms": 0.37, "formation_energy_eV_per_atom": -0.23}, {"formula": "N2", "space_group": "P4_2/mnm", "share_of_atoms": 0.148, "formation_energy_eV_per_atom": -0.047, "structure_is_from": "the Materials Project"}, {"formula": "C", "share_of_atoms": 0.074}], "energy_above_that_mixture_meV_per_atom": 203}, "measured": ["Measured at 120 K: a = 13.358 Å, b = 9.694 Å, c = 10.999 Å and β = 123.03° (Naik et al., Crystal Growth & Design, 2011; COD 4501008). The relaxed volume is 4.3% smaller. In the measured cell, the relaxed fractional coordinates put every atom but H within 0.08 Å of its measured place, and every H within 0.22 Å. A measured place of H is often rough, above all where it was found with X-rays, which hardly see H and put it too near the atom that it is bonded to.", "Measured: volume 11.06 Å³/atom (120 K, diffraction)."], "notes_on_the_results": {"notes": ["DFT reaches this structure both by itself and after a learned potential has taken the relaxation's first steps. No distortion of lower symmetry was looked for, except any that an order of spins or orbitals brings, so the crystal may be unstable against one.", "The strongest bonds, judged by their lengths, form separate ZnC₄N₁₀H₁₀Cl₂ groups, and the shortest contact between those is N–H at 1.84 Å. Between atoms other than H it is N–N at 2.86 Å.", "The relaxed crystal is itself among the listed phases, and the Materials Project or the COD lists a sample in its space group.", "No moments survive from a start with parallel spins.", "The band gap is indirect, from the zone-boundary point k = (1, 0, 0) to the zone-boundary point k = (0.5, 0.5, 0). The least direct gap lies at a point near k = (0, 0.55, 0). Here k is in the reciprocal axes of the conventional cell."]}, "run_times": {"relaxation_and_ground_state": ["The learned potential PET-MAD, first guess at the structure, which DFT may not use (54 atoms): 17 s on 4 vCPUs (Intel Xeon).", "r²SCAN+rVV10 single point, 2 runs (54 atoms, spin-polarised): 8 s (16 k-points) and 12 s (18 k-points) on 16 vCPUs (AMD EPYC).", "r²SCAN+rVV10 relaxation, 4 runs (54 atoms): from 21 s (16 k-points, 13 steps) to 44 s (64 k-points, 2 steps) on 16 vCPUs, summing to 1.9 min.", "r²SCAN+rVV10 single point with band energies, 2 runs (54 atoms, 18 k-points): 13 s (bands at 43 k-points) and 25 s (bands at 60 k-points) on 16 vCPUs (AMD EPYC).", "Together these used 47 vCPU-minutes."]}}